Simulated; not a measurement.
{"formula": "AgNb2F11", "space_group": "Ibam", "property": "electric field gradients and quadrupole couplings", "method": {"name": "r²SCAN", "program": "dft", "known_error": "In our tests on 74 crystals, 83 quadrupole couplings of various elements lay typically 10% from the measured ones, and within 25% four times in five, though small ones can be far off."}, "notes": ["The gradients are for atoms at rest. Vzz is the tensor's principal value of largest size. A coupling is the size of eQVzz/h, for the isotope's tabulated quadrupole moment Q (Stone, IAEA, INDC(NDS)-0833, 2021). A site's number counts its element's sites in the structure's order.", "The remaining notes are on the crystal's structure and ground state.", "r²SCAN puts Cu's and Ag's filled d levels too high, so such a compound's gap is typically 1 to 2 eV too narrow, and can close."], "structure": {"cell": {"a": 7.867, "b": 10.122, "c": 10.661}, "sites": [["Ag", "4a", 0, 0, 0.25], ["Nb", "8j", 0.1174, 0.3161, 0], ["F", "4d", 0.5, 0, 0], ["F", "8j", 0.1292, 0.7114, 0], ["F", "16k", 0.1047, 0.1833, 0.1247], ["F", "16k", 0.2422, 0.4059, 0.1247]], "relaxed_in": "r²SCAN", "starting_structure": "a calculated one from the Alexandria database"}, "values": {"sites": {"Ag": {"Vzz_1e21_V_per_m2": -2.26, "asymmetry": 0.45}, "Nb": {"Vzz_1e21_V_per_m2": 17.3, "asymmetry": 0.73, "Vzz_axis": "at 80° to its shortest bond (to F)", "isotope": "93Nb", "quadrupole_coupling_size_MHz": 133, "highest_NQR_line_MHz": 21.3}, "F1": {"Vzz_1e21_V_per_m2": 15.0, "asymmetry": 0.36}, "F2": {"Vzz_1e21_V_per_m2": 13.2, "asymmetry": 0.16}, "F3": {"Vzz_1e21_V_per_m2": 9.26, "asymmetry": 0.28}, "F4": {"Vzz_1e21_V_per_m2": 8.14, "asymmetry": 0.36}}}, "ground_state": {"method": "r²SCAN", "program": "dft", "energy_above_hull_meV_per_atom": 29, "magnetic_order": "none"}, "notes_on_the_results": {"notes": ["By Löwdin's projections, Nb's d orbitals hold 2.63 electrons, and dxy + dx²−y² − (dxz + dyz)/2 − dz² is +0.10, with z along the axis of Vzz. These counts move charge from anions to cations, so they compare only between sites with like neighbours, and to about 0.03 electron. A positive imbalance makes Vzz more positive, but uneven p orbitals, which aren't counted, often outweigh it."]}, "run_times": {"this_property": ["r²SCAN single point with electric field gradients (28 atoms, 96 k-points): 12 s on 16 vCPUs (AMD EPYC).", "r²SCAN single point (28 atoms, 96 k-points): 17 s on 16 vCPUs (AMD EPYC).", "Together these used 7.7 vCPU-minutes."]}}